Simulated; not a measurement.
{"formula": "HgCd3Te4", "space_group": "I-42m", "property": "point defect", "of": {"defect": "In on Cd's site", "site": ["Cd", "2b", 0, 0, 0.5]}, "method": {"name": "DD-RSH-CAM supercell at one k-point, with the atoms held where r²SCAN+rVV10 left them after a search in PBEsol, and corrected for its size", "program": "VASP 6.6.1, with our DFT code for the band gap and the permittivities, and pydefect 0.10.1 for the correction", "known_error": "Seventeen donors' levels were 0.19 eV from measured ones on average, but the six deeper than 0.1 eV were 0.4 off and the worst 1.7."}, "notes": ["Charges from +1 to −1 were calculated, in a supercell of 48 atoms whose images lie 12.2 Å apart. There, at one mean-value k-point, away from Γ, VASP relaxed nine defect structures with PBEsol, and then, with r²SCAN+rVV10, the best at each charge that the defect held. A relaxation stops, often at its first step in the second functional, once it is predicted to gain under 4 meV more in the first or 8 meV in the second, and that gain is counted. One that runs out of steps may have up to 50 meV left. The size correction (after Kumagai and Oba) uses a static permittivity of 12.9. Of two sites it is on the one that is lowest at a charge of +1, by 0.00 eV in PBEsol. Its other charges were started only there, and on another site its levels may differ.", "Only the nearest neighbours are listed, so longer bonds may be left out.", "A shallow level's depth isn't the hybrid's own, since the model takes its mass and permittivity from the study in r²SCAN.", "The remaining notes are on the crystal's structure and ground state.", "Without spin–orbit coupling, a narrow gap in r²SCAN+rVV10 of a compound of Sb, Te, Hg or Tl can be too wide as well as too narrow.", "With spin–orbit coupling a gap in r²SCAN+rVV10 is usually too narrow, so it needn't be nearer the real one than the gap without."], "caution": "Some of these results are doubtful; see the notes after them.", "values": {"host_band_gap_eV": 1.47, "stable_charges": [1, 0], "transition_levels": [{"charges": "+1/0", "above_valence_band_eV": 1.47, "below_conduction_band_eV": 0.0, "kind": "shallow donor"}]}, "structure": {"cell": {"a": 6.518, "c": 13.042}, "sites": [["Hg", "2a", 0, 0, 0], ["Cd", "2b", 0, 0, 0.5], ["Cd", "4d", 0, 0.5, 0.25], ["Te", "8i", 0.2494, 0.2494, 0.3747]], "relaxed_in": "r²SCAN+rVV10", "starting_structure": "a calculated one from the Alexandria database"}, "ground_state": {"method": "r²SCAN+rVV10", "program": "our DFT code", "energy_above_hull_meV_per_atom": 3, "magnetic_order": "none"}, "notes_on_the_results": {"notes": ["VASP then ran DD-RSH-CAM on three of the defect's structures and on the perfect cell, with the atoms held. Those are the states that were stable in r²SCAN or might become so, and the hybrid hasn't tested any other charge. The valence-band top is the perfect cell's highest level, moved by r²SCAN's step from its k-point to the true top, and the gap of 1.5 eV is DD-RSH-CAM's by our DFT code. These values leave out spin–orbit coupling, which narrows the ground state's gap by 0.25 eV. DD-RSH-CAM's share of exact exchange falls from 100% at short range to 12% at long range, which is the inverse of the crystal's electronic permittivity, and is half way between at 0.4 Å.", "As the Fermi level rises through the gap, the defect's charge goes from +1 to 0. (+1/0) is shallow: no deeper state of its electron was found, and a hydrogen-like model with a calculated band mass of 0.086 free-electron masses binds it by under 0.01 eV. No negative state was found to be stable in the gap (though the crossing (+1/−1) lies only 0.43 eV inside the conduction band).", "Counting from the valence-band top, the study from r²SCAN+rVV10's energies, in HSE06's gap of 1.1 eV, has (+1/0) shallow, under 0.01 eV from the conduction-band bottom by a hydrogen-like model.", "At a charge of +1, it has 4 Te at 2.83 Å, where Cd had 4 Te at 2.82 Å.", "Another form of this crystal is 1 meV per atom lower, so this one may be unstable to a distortion that this supercell can't hold."]}, "run_times": {"this_property": ["Our DFT code, r²SCAN DFPT permittivity and Born charges with their ground state (8 atoms, 147 k-points, further k-points of its own for the field's response): 2.8 min on 4 vCPUs (Intel Xeon 6975P-C).", "Our DFT code, RPA@r²SCAN dielectric matrix at one q-point with its ground state (8 atoms, 4 k-points, 1,156 empty bands, 150 eV screening cutoff): 22 s on 16 vCPUs (AMD EPYC).", "Our DFT code, DD-RSH-CAM single point (8 atoms, 75 k-points): 54 s on 16 vCPUs (AMD EPYC).", "Our DFT code, r²SCAN single point, 2 runs (8 atoms): 5 s (32 k-points) and 15 s (147 k-points) on 4 vCPUs (Intel Xeon 6975P-C).", "Our DFT code, r²SCAN single point with band energies, 3 runs (8 atoms, 75 k-points): from 7 s (bands at 4 k-points) to 22 s (bands at 61 k-points) on 4 vCPUs (AMD EPYC), summing to 49 s.", "Our DFT code, HSE06 single point (8 atoms, 75 k-points): 80 s on 16 vCPUs (Intel Xeon).", "Our DFT code, r²SCAN DFPT Γ-point phonons, permittivity and Born charges with their ground state (8 atoms, 147 k-points, further k-points of its own for the field's response): 69 s on 16 vCPUs (AMD EPYC).", "pydefect, finite-size charge corrections, 14 runs: 2 to 3 s each on 4 vCPUs, summing to 30 s.", "Its runs, timed or not, include those on the perfect crystal, and the semilocal search for the defect's structures."]}}